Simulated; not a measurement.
{"formula": "Rb3Se2S", "space_group": "P-62m", "property": "orbital make-up of the electronic states", "method": {"name": "r²SCAN+rVV10, with Löwdin's projections of the states", "program": "our DFT code", "known_error": "In our tests on 61 crystals, our DFT code and VASP agreed within 0.05 eV on a centre and 1 point on a share nine times in ten, but another choice of orbitals often changes a share by 10 to 60% of itself, and typically moves a centre by 0.1 eV, or by 0.3 for an early metal's d and 0.7 for a metal's p."}, "notes": ["Our DFT code projects the states on free atoms' orbitals, made orthogonal by Löwdin's method, and our own script averages over energy, so counts and shares are approximate.", "A shell's centre is the mean energy of the middle 80% of its filled states, over all its element's atoms, and its marks are the means around their 10% and 90% points. Its count includes its share of the bonds, so a formally empty shell has one too.", "Energies are from the valence-band top, and states are counted down to −17 eV. A shell may have gaps between its marks, so its centre is a mean and needn't be a level. Weight in a distant band can pull a mark far out, and the centre too.", "The shares of the highest filled and the lowest empty state are means over any states that are degenerate with them. Those within 0.3 eV can differ, since a flatter band nearby can outweigh that state.", "The rest of the states lies in shells that aren't named, such as most elements' outer s, or in no orbital, as between the atoms. Most metals' empty p shells aren't projected on, so their neighbours' counts and shares take in part of that weight.", "These states are calculated without spin–orbit coupling, which would split Rb 4p and Se 4p.", "The remaining notes are on the crystal's structure and ground state.", "The gap in r²SCAN+rVV10 is typically 20 to 30% too narrow, by our tests."], "structure": {"cell": {"a": 9.096, "c": 6.134}, "sites": [["Rb", "3f", 0.2992, 0, 0], ["Rb", "3g", 0.6527, 0, 0.5], ["Se", "4h", "1/3", "2/3", 0.1968], ["S", "2e", 0, 0, 0.3267]], "relaxed_in": "r²SCAN+rVV10", "starting_structure": "a calculated one from the Open Quantum Materials Database"}, "values": {"filled_shells": {"Rb 4p": {"electrons_per_atom": 6.0, "centre_eV": -10.84, "lower_mark_eV": -11.1, "upper_mark_eV": -10.6}, "Se 4p": {"electrons_per_atom": 4.8, "centre_eV": -1.64, "lower_mark_eV": -4.1, "upper_mark_eV": -0.2}, "S 3p": {"electrons_per_atom": 4.9, "centre_eV": -2.0, "lower_mark_eV": -5.1, "upper_mark_eV": -0.2}}, "shares_within_0.3_eV_of_the_valence_band_top_percent": {"Se 4p": 61, "S 3p": 34, "the rest": 5}, "shares_within_0.3_eV_of_the_conduction_band_bottom_percent": {"Se 4p": 73, "the rest": 27}, "shares_of_the_highest_filled_state_percent": {"Se 4p": 85, "S 3p": 13, "the rest": 2}, "shares_of_the_lowest_empty_state_percent": {"Se 4p": 66, "the rest": 34}}, "ground_state": {"method": "r²SCAN+rVV10", "program": "our DFT code", "energy_above_hull_meV_per_atom": 8, "magnetic_order": "none"}, "notes_on_the_results": {"notes": ["The highest energy at which Rb 4p holds most of the states is −10.63 eV, and the next band begins 0.05 eV above that."]}, "run_times": {"this_property": ["Our DFT code, r²SCAN+rVV10 single point with density of states (12 atoms, 4×4×4 k-mesh, 441-point k-mesh for the density of states): 42 s on 16 vCPUs (Intel Xeon)."]}}